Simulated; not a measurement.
{"formula": "ThNiSn", "space_group": "F-43m", "property": "core-level binding energy in X-ray photoemission", "of": {"line": "Th 4f7/2"}, "method": {"name": "HSE06 without the valence electrons' spin–orbit coupling, with a core electron taken out of one atom in a supercell of 24 atoms, and the valence electrons relaxed (ΔSCF)", "program": "dft", "known_error": "In our tests without moments, this calculation in HSE06 put 15 measured lines of elements past Ti too low by 0.4 to 2.8 eV, so only differences between one element's crystals should be set against measurements."}, "notes": ["The hole leaves the supercell charged. The DFT code adds 0.10 eV for its periodic images, with the electrons' permittivity of 25.6 that it gives in r²SCAN.", "Counted from the valence band's top, an energy tells as much of that top as of the atom's charge, and a spectrum that is counted from the Fermi level would lie higher.", "The energies are the calculation's own, with no measured line to set their scale. In the supercell, the DFT code's search for a lower state of the electrons was off. Satellites, vibrations and surfaces are left out.", "The remaining notes are on the crystal's structure and ground state.", "The ground state's two gaps alone don't show whether spin–orbit coupling has inverted the bands.", "In an intermetallic compound, boride, carbide or silicide of a transition metal, the gap in r²SCAN can be too wide as well as too narrow.", "With spin–orbit coupling a gap in r²SCAN is usually too narrow, unless the bands are inverted, so it needn't be nearer the real one than the gap without."], "caution": "The crystal's structure or ground state is in some doubt; see the notes after the results.", "values": {"binding_energy_from_the_valence_band_top_eV": 330.51, "counted_from": "the valence band's top"}, "structure": {"cell": {"a": 6.561}, "sites": [["Th", "4a", 0, 0, 0], ["Ni", "4c", 0.25, 0.25, 0.25], ["Sn", "4b", 0.5, 0.5, 0.5]], "relaxed_in": "r²SCAN", "starting_structure": "a measured one from the Crystallography Open Database"}, "ground_state": {"method": "r²SCAN", "program": "dft", "energy_above_hull_meV_per_atom": 0, "magnetic_order": "none"}, "notes_on_the_results": {"notes": ["The same calculation in plain r²SCAN gives 331.52 eV. Part of that difference is the core's own, and alike in all of the element's crystals.", "The remaining notes are on the crystal's structure and ground state.", "Learned potentials relaxed some other structures of this formula and put them higher, and DFT didn't calculate them, so one may still be lower."]}, "run_times": {"this_property": ["HSE06 single point (3 atoms, 128 k-points): 6 s on 16 vCPUs (AMD EPYC).", "r²SCAN DFPT permittivity and Born charges with their ground state (3 atoms, 432 k-points, 1,024-point k-mesh for the density and further k-points of its own for the field's response): 40 s on 4 vCPUs (Intel Xeon).", "pydefect, image-charge correction: 1 s on 4 vCPUs (Intel Xeon).", "HSE06 ΔSCF core-level binding energy from a ground state and a spin-polarised core-hole run (24 atoms, 16 k-points): 13 min on 16 vCPUs (Intel Xeon).", "r²SCAN single point (3 atoms, 128 k-points): 5 s on 4 vCPUs (Intel Xeon).", "r²SCAN ΔSCF core-level binding energy from a ground state and a spin-polarised core-hole run (24 atoms, 16 k-points): 31 s on 16 vCPUs (Intel Xeon).", "Together these used 3.6 vCPU-hours."]}}